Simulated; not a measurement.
{"formula": "LaPt3Ga4", "space_group": "P4/mmm", "property": "orbital make-up of the electronic states", "method": {"name": "r²SCAN, with Löwdin's projections of the states", "program": "our DFT code", "known_error": "In our tests on 61 crystals, our DFT code and VASP agreed within 0.05 eV on a centre and 1 point on a share nine times in ten, but another choice of orbitals often changes a share by 10 to 60% of itself, and typically moves a centre by 0.1 eV, or by 0.3 for an early metal's d and 0.7 for a metal's p."}, "notes": ["Our DFT code projects the states on free atoms' orbitals, made orthogonal by Löwdin's method, and our own script averages over energy, so counts and shares are approximate.", "A shell's centre is the mean energy of the middle 80% of its filled states, over all its element's atoms, and its marks are the means around their 10% and 90% points. Its count includes its share of the bonds, so a formally empty shell has one too.", "Energies are from the Fermi level, and states are counted down to −12 eV, or −17 for La 5d, Ga 4s and Ga 4p. A shell may have gaps between its marks, so its centre is a mean and needn't be a level. Weight in a distant band can pull a mark far out, and the centre too.", "Densities of states are of both spins, and are converged to about 5%, except beside narrow peaks and in dips. Those at the Fermi level are averaged over about 0.1 eV, so beside a steep edge they take in its tail.", "The rest of the states lies in shells that aren't named, such as most elements' outer s, or in no orbital, as between the atoms. Most metals' empty p shells aren't projected on, so their neighbours' counts and shares take in part of that weight.", "The d shell of La is wide enough to take in part of the neighbours' states, so its weight in the filled states and at the Fermi level can be too high.", "The f shell of La is empty in the free atom, so its count is mixed in from other states, and its weight in the filled states and at the Fermi level depends much on the projection.", "These states are calculated without spin–orbit coupling, which would split Pt 5d."], "structure": {"cell": {"a": 4.243, "c": 8.409}, "sites": [["La", "1a", 0, 0, 0], ["Pt", "1b", 0, 0, 0.5], ["Pt", "2h", 0.5, 0.5, 0.1617], ["Ga", "4i", 0, 0.5, 0.3279]], "relaxed_in": "r²SCAN", "starting_structure": "a calculated one from the Alexandria database"}, "values": {"filled_shells": {"La 5d": {"electrons_per_atom": 2.0, "centre_eV": -2.75, "lower_mark_eV": -6.4, "upper_mark_eV": -0.3}, "La 4f": {"electrons_per_atom": 0.2, "centre_eV": -2.04, "lower_mark_eV": -4.7, "upper_mark_eV": -0.2}, "Pt 5d": {"electrons_per_atom": 9.0, "centre_eV": -3.74, "lower_mark_eV": -5.5, "upper_mark_eV": -2.0}, "Ga 4s": {"electrons_per_atom": 1.1, "centre_eV": -6.87, "lower_mark_eV": -9.6, "upper_mark_eV": -1.7}, "Ga 4p": {"electrons_per_atom": 2.0, "centre_eV": -3.84, "lower_mark_eV": -8.1, "upper_mark_eV": -0.5}}, "states_at_the_fermi_level_per_eV_per_atom": 0.48, "mean_states_per_eV_per_atom_in_ranges_from_the_fermi_level": {"−1.5 to 0 eV": 0.47, "−0.3 to 0 eV": 0.45, "0 to 0.3 eV": 0.48, "0 to 1.5 eV": 0.41}, "shares_at_the_fermi_level_percent": {"Ga 4p": 40, "Pt 5d": 21, "La 5d": 18, "Ga 4s": 7, "La 4f": 3, "the rest": 10}, "states_at_the_fermi_level_per_eV_per_atom_of_its_element": {"La 5d": 0.7, "La 4f": 0.11, "Pt 5d": 0.27, "Ga 4s": 0.067, "Ga 4p": 0.39}}, "ground_state": {"method": "r²SCAN", "program": "our DFT code", "energy_above_hull_meV_per_atom": 31, "magnetic_order": "none"}, "repeats": [{"of": "the analysis of the shells", "report": ["Our own script projected VASP's r²SCAN states of our DFT code's structure on free atoms' orbitals, made orthogonal by Löwdin's method, so counts and shares are approximate.", "Filled states per atom, of the shells that this analysis covers, with their centre, and in brackets their mean energies around the 10% and the 90% mark: La 5d, 2.0 electrons at −2.75 eV (−6.39 to −0.31); La 4f, 0.2 electrons at −2.10 eV (−4.81 to −0.21); Pt 5d, 9.0 electrons at −3.73 eV (−5.45 to −1.99); Ga 4s, 1.1 electrons at −6.85 eV (−9.63 to −1.70); Ga 4p, 2.0 electrons at −3.83 eV (−8.09 to −0.51).", "Energies are from the Fermi level, and states are counted down to −12 eV, or −17 for La 5d, Ga 4s and Ga 4p. A shell may have gaps between its marks, and a little weight in a distant band can pull either one far out. The d shell of La is wide enough to take in part of its neighbours' states, so its count can be too high. The f shell of La is empty in the free atom, so what is counted in it is mixed in from other states, and depends much on the projection."]}, {"of": "the analysis of the Fermi level", "report": ["Our own script projected VASP's r²SCAN states of our DFT code's structure on free atoms' orbitals, made orthogonal by Löwdin's method, so counts and shares are approximate.", "States at the Fermi level, per eV and per atom of each element: La 5d 0.707, La 4f 0.116, Pt 5d 0.277, Ga 4s 0.068 and Ga 4p 0.391. So the states there are 18% La 5d, 3% La 4f, 22% Pt 5d, 7% Ga 4s, 41% Ga 4p and 10% in other orbitals. The d shell of La is wide enough to take in part of its neighbours' states, so its share can be too high. The f shell of La is empty in the free atom, so its share depends much on the projection.", "All the states, of both spins, per eV and atom: 0.482 at the Fermi level. Below it they average 0.445 over 0.3 eV and 0.468 over 1.5 eV, and above it 0.479 and 0.413.", "Within 1.5 eV of the Fermi level, and averaged over about 0.1 eV, that density is highest (0.54) at −0.45 eV. It is lowest (0.27) at the upper end of that range."]}], "notes_on_the_results": {"notes": ["Within 1.5 eV of the Fermi level the density of states, per eV and atom and averaged over about 0.1 eV, is highest (0.54) at −0.45 eV. Within 1.5 eV of the Fermi level it is lowest (0.27) at the upper end of that range."]}, "run_times": {"this_property": ["Our DFT code, r²SCAN single point with density of states (8 atoms, 405 k-points, 2,048-point k-mesh for the density of states): 13 s on 16 vCPUs (AMD EPYC)."]}}